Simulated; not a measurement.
{"property": "energy of a planar fault", "host": "PbTe", "host_structure": "rock-salt", "fault": "coherent twin boundary through the anions on (1 1 1)", "series": ["The coherent twin boundary through the anions on (1 1 1) in rock-salt crystals", "Planar faults in rock-salt PbTe"], "definition": "The energy is the excess over the perfect crystal, for each unit of the fault's area. The crystal is mirrored across the boundary.", "method": "r²SCAN, with plane waves and PAW, in a periodic cell of 32 atoms with no vacuum, and two boundaries in its 61 Å. The learned potential PET-MAD relaxed 4 shaken starts, and 4 in cells doubled in the plane. r²SCAN relaxed the ideal structure, the potential's lowest and a shake of the best, with the atoms and the cell's third vector free. No atom was added or removed. The plane waves faded out smoothly about a cutoff of 330 eV, with Gaussian smearing of 0.01 eV, and energies are taken to zero width. It was relaxed on 6×6×1 k-points, and its energy is on 10×10×1. The DFT code's search for lower electronic states ran on each final structure, and included magnetic ones. HSE06, PBEsol and LDA repeated it as single points on r²SCAN's structures, at 300, 300 and 300 eV. The structures were scaled by 0.986 for PBEsol and 0.976 for LDA, which brings the pure host to that functional's own volume. HSE06 took the coarser mesh, and its energies add r²SCAN's change from that to the finer one. TASK gave band edges alone. There is no spin–orbit coupling, and no vibration or temperature. Neighbours are listed out to 3.99 Å, or to 1.22 times the nearest one's distance if that is more.", "known_errors": "Boundaries of this sort haven't been checked against measurements. Cells half as long again moved 14 faults' energies by 1.2 mJ/m² (0.5%) on average, and at most by 9 (2.5%). A search with about three times the starts changed none of 19 boundaries drawn at random.", "fault_energy_mJ_per_m2": {"r2SCAN": 68.5, "HSE06": 69.5, "PBEsol": 69.2, "LDA": 77.7}, "agreement": "The methods agree on the sign. They span 9.2, or 13% of their mean size.", "band_edges": {"about": "These are one-electron levels of the repeated cell, with no exciton. Each shift is from the perfect crystal's edge, aligned by the atoms' potentials midway between faults, and a narrowing over the gap means that the bands overlap. r²SCAN looked for the edges at the crystal's valleys and along lines of the plane's zone, and the other functionals took its best k-points, which are in the cell's first two reciprocal vectors. A share is a level's within 4 Å of a fault's middle, where 31% of the atoms lie. A level that the fault binds weakly or repels depends on the faults' spacing. A shift away from the gap comes from the repetition, and a lone fault has none. Against 12 measured falls of an exciton's energy at stacking faults, HSE06's narrowing had a median error of 23% (0.03 eV). It was within 15% for six of seven faults in 4H-SiC and 78% too large for the (4,1) fault, and 31 to 52% too small in GaN, ZnO and GaAs. Other boundaries' levels weren't checked. Cells half as long again moved five narrowings by 0.02 eV (14%) on average, and more than doubled 3C-SiC's, which is polar.", "HSE06": {"perfect_gap_eV": 1.193, "narrowing_eV": 0.093, "last_filled_level": {"shift_eV": 0.039, "share_near_a_fault": 0.43, "k_in_the_plane": [0.0, 0.0]}, "first_empty_level": {"shift_eV": -0.054, "share_near_a_fault": 0.37, "k_in_the_plane": [0.0, 0.0]}}, "r2SCAN": {"perfect_gap_eV": 1.092, "narrowing_eV": 0.085, "last_filled_level": {"shift_eV": 0.033, "share_near_a_fault": 0.42, "k_in_the_plane": [0.0, 0.0]}, "first_empty_level": {"shift_eV": -0.052, "share_near_a_fault": 0.37, "k_in_the_plane": [0.0, 0.0]}}, "TASK": {"perfect_gap_eV": 1.759, "narrowing_eV": 0.102, "last_filled_level": {"shift_eV": 0.033, "share_near_a_fault": 0.45, "k_in_the_plane": [0.0, 0.0]}, "first_empty_level": {"shift_eV": -0.07, "share_near_a_fault": 0.43, "k_in_the_plane": [0.0, 0.0]}}, "agreement_on_the_narrowing": "The methods agree on the sign. They span 0.017, or 18% of their mean size."}, "at_the_fault_r2SCAN": {"energy_for_each_cell_of_the_plane_meV": 79.0, "area_of_that_cell_ang2": 18.49, "on_the_coarser_mesh_mJ_per_m2": 66.5, "expansion_along_the_normal_ang": 0.141, "nearest_inequivalent_atoms": [{"element": "Te", "height_ang": -3.84, "neighbours_ang": "6 Pb at 3.268", "bader_charge_e": -0.78}, {"element": "Pb", "height_ang": -1.95, "neighbours_ang": "3 Te at 3.270, 3 Te at 3.303, 1 Pb at 3.896", "bader_charge_e": 0.78}, {"element": "Te", "height_ang": 0.0, "neighbours_ang": "6 Pb at 3.303", "bader_charge_e": -0.78}]}, "starts_on_the_coarser_mesh_r2SCAN": [{"start": "the ideal structure", "atoms": 32, "energy_mJ_per_m2": 66.5, "sideways_move_from_the_ideal_ang": 0.0, "ended": "as the one given"}, {"start": "the potential's lowest", "atoms": 32, "energy_mJ_per_m2": 66.5, "sideways_move_from_the_ideal_ang": 0.0}, {"start": "a shake of the best", "atoms": 32, "energy_mJ_per_m2": 66.5, "sideways_move_from_the_ideal_ang": 0.01}], "perfect_crystal_r2SCAN": {"space_group": "Fm-3m (225)", "unstrained_cell_to_which_the_indices_refer": {"a_ang": 6.535, "b_ang": 6.535, "c_ang": 6.535, "alpha": 90.0, "beta": 90.0, "gamma": 90.0}, "bulk_modulus_at_fixed_shape_and_sites_GPa": 42, "unstrained_gap_eV": 1.09, "atoms": [{"element": "Te", "neighbours_ang": "6 Pb at 3.267", "bader_charge_e": -0.78}, {"element": "Pb", "neighbours_ang": "6 Te at 3.267", "bader_charge_e": 0.78}]}, "structure_r2SCAN": {"space_group": "P6_3/mmc (194)", "cell_ang": [[4.621, 0.0, 0.0], [2.31, 4.002, 0.0], [0.0, 0.0, 60.648]], "atoms_ang": ["Te 0.000 0.000 -0.124", "Pb 2.310 1.334 1.763", "Te 4.621 2.668 3.650", "Pb 0.000 0.000 5.538", "Te 2.310 1.334 7.423", "Pb 4.621 2.668 9.313", "Te 0.000 0.000 11.200", "Pb 2.310 1.334 13.090", "Te 4.621 2.668 15.038", "Pb 2.310 1.334 16.986", "Te 0.000 0.000 18.877", "Pb 4.621 2.668 20.764", "Te 2.310 1.334 22.654", "Pb 0.000 0.000 24.539", "Te 4.621 2.668 26.427", "Pb 2.310 1.334 28.314", "Te 0.000 0.000 30.201", "Pb 4.621 2.668 32.087", "Te 2.310 1.334 33.974", "Pb 0.000 0.000 35.862", "Te 4.621 2.668 37.747", "Pb 2.310 1.334 39.637", "Te 0.000 0.000 41.524", "Pb 4.621 2.668 43.415", "Te 2.310 1.334 45.363", "Pb 4.621 2.668 47.311", "Te 0.000 0.000 49.202", "Pb 2.310 1.334 51.088", "Te 4.621 2.668 52.978", "Pb 0.000 0.000 54.863", "Te 2.310 1.334 56.751", "Pb 4.621 2.668 58.638"]}, "run_times": ["r²SCAN relaxation of the perfect crystal, in the DFT code (2 atoms): 7 s on 8 vCPUs (AMD EPYC).", "a search of a boundary's structures on the learned potential PET-MAD (32 atoms): 45 s on 16 vCPUs (Intel Xeon).", "r²SCAN relaxation of a fault, with single points of it and of the perfect crystal, in the DFT code (32 atoms): 395 s on 16 vCPUs (Intel Xeon).", "HSE06 single points on r²SCAN's structures, in the DFT code (32 atoms): 844 s on 16 vCPUs (Intel Xeon).", "PBEsol search for the perfect crystal's volume, in the DFT code (2 atoms): 6 s on 8 vCPUs (AMD EPYC 9755).", "PBEsol single points on r²SCAN's structures, in the DFT code (32 atoms): 165 s on 16 vCPUs (Intel Xeon 6975P-C).", "LDA search for the perfect crystal's volume, in the DFT code (2 atoms): 6 s on 8 vCPUs (AMD EPYC 9755).", "LDA single points on r²SCAN's structures, in the DFT code (32 atoms): 275 s on 16 vCPUs (Intel Xeon Platinum 8488C).", "TASK single points on r²SCAN's structures, in the DFT code (32 atoms): 355 s on 16 vCPUs (AMD EPYC)."]}